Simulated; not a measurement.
{"formula": "Sr2Ni3CuSi2", "space_group": "P3m1", "property": "relaxed structure and formation energy", "method": {"name": "r²SCAN", "program": "dft", "known_error": "On alloys and other crystals with few anions or none in our tests, it missed measured formation enthalpies by 0.05 eV per atom and volumes by 1.5% on average. Its competing phases and elements may have used any of our builds. Put on one zero, their energies agreed within 0.13 meV per atom in nine of ten, but about one magnetic run in fifty ended in another state."}, "notes": ["A learned potential took the relaxation's first steps, and DFT finished it. No distortion of lower symmetry was looked for, except any that an order of spins or orbitals brings, so the crystal may be unstable against one.", "The hull is built from a list of measured and predicted phases of these elements, in the same method. Most of those were relaxed by a learned potential and then loosely by DFT, which in a few left the potential's cell as it was.", "In our tests the cohesive energies of 22 transition metals missed by 0.4 eV per atom on average, and a compound carries its elements' errors in proportion.", "The states at the Fermi level are averaged over about 0.1 eV.", "A label such as Sr1 counts that element's sites, in the structure's order.", "The formation energy is relative to fcc Sr (ferromagnetic in r²SCAN, unlike the real metal; the moments lower that metal by about 8 meV per Sr atom), ferromagnetic fcc Ni, fcc Cu and diamond Si.", "Our list of phases has no other structure of this formula, so none was compared."], "values": {"formation_energy_eV_per_atom": -0.455, "energy_above_hull_meV_per_atom": 8, "cohesive_energy_eV_per_atom": 4.3, "band_gap_eV": 0.0, "states_at_fermi_level_per_eV_per_atom": 0.47, "unenhanced_sommerfeld_coefficient_mJ_per_K2_per_mol_of_atoms": 1.12, "density_g_per_cm3": 5.27, "volume_Å3_per_atom": 18.56, "magnetic_order": "none", "dimensions_of_bonding": 3, "is_polar": true, "nearest_neighbours_Å": {"Ni–Si": 2.34, "Cu–Si": 2.38, "Sr–Ni": 2.92}, "neighbours": {"Sr1": "5 Ni (1 at 2.92, 1 at 2.99 and 3 at 3.22 Å), 3 Cu at 3.27 Å and 6 Si (3 at 3.47 and 3 at 3.64 Å)", "Sr2": "7 Ni (1 at 2.97, 3 at 3.26 and 3 at 3.31 Å), 1 Cu at 3.04 Å and 6 Si (3 at 3.45 and 3 at 3.51 Å)", "Ni1 and Ni3": "3 Si at 2.35 to 2.36 Å, 3 Ni at 2.43 Å and 4 Sr at 2.92 to 3.26 Å", "Ni2": "3 Si at 2.34 Å, 3 Cu at 2.43 Å and 4 Sr (1 at 2.99 and 3 at 3.31 Å)", "Cu": "3 Si at 2.38 Å, 3 Ni at 2.43 Å and 4 Sr (1 at 3.04 and 3 at 3.27 Å)", "Si1": "6 Ni (3 at 2.35 and 3 at 2.36 Å) and 6 Sr (3 at 3.47 and 3 at 3.51 Å) [icosahedron]", "Si2": "3 Ni at 2.34 Å, 3 Cu at 2.38 Å and 6 Sr (3 at 3.45 and 3 at 3.64 Å)"}, "lowest_mixture_of_other_formulas": [{"formula": "SrNi2Si", "space_group": "Pmmn", "share_of_atoms": 0.462, "formation_energy_eV_per_atom": -0.507, "structure_is_from": "OQMD"}, {"formula": "SrNiSi", "space_group": "P2_13", "share_of_atoms": 0.361, "formation_energy_eV_per_atom": -0.552, "structure_is_by_analogy": true}, {"formula": "SrCu13", "space_group": "Fm-3c", "share_of_atoms": 0.135, "formation_energy_eV_per_atom": -0.031, "structure_is_by_analogy": true}, {"formula": "SrNi5Si3", "space_group": "Cmcm", "share_of_atoms": 0.043, "formation_energy_eV_per_atom": -0.587, "structure_is_from": "Alexandria"}], "energy_above_that_mixture_meV_per_atom": 8}, "structure": {"cell": {"a": 4.034, "c": 10.536}, "sites": [["Sr", "1a", 0, 0, 0], ["Sr", "1b", "1/3", "2/3", 0.4933], ["Ni", "1a", 0, 0, 0.2774], ["Ni", "1a", 0, 0, 0.716], ["Ni", "1b", "1/3", "2/3", 0.211], ["Cu", "1b", "1/3", "2/3", 0.782], ["Si", "1c", "2/3", "1/3", 0.2446], ["Si", "1c", "2/3", "1/3", 0.7347]], "relaxed_in": "r²SCAN", "before_relaxation": {"source": "a calculated one from the Open Quantum Materials Database", "space_group": "P3m1", "cell": {"a": 4.065, "c": 10.567}, "sites": [["Sr", "1a", 0, 0, 0], ["Sr", "1b", "1/3", "2/3", 0.4928], ["Ni", "1a", 0, 0, 0.2783], ["Ni", "1a", 0, 0, 0.7138], ["Ni", "1b", "1/3", "2/3", 0.2101], ["Cu", "1b", "1/3", "2/3", 0.7836], ["Si", "1c", "2/3", "1/3", 0.2443], ["Si", "1c", "2/3", "1/3", 0.7363]]}}, "notes_on_the_results": {"notes": ["No lower state came from starting with parallel or opposed spins."]}, "run_times": {"relaxation_and_ground_state": ["The learned potential PET-OMat, first guess at the structure, which DFT may not use (8 atoms): 8 s on 4 vCPUs (Intel Xeon).", "r²SCAN single point, 10 runs (8 atoms): from 12 s (243 k-points, light settings) to 24 s (576 k-points) on 4 vCPUs (AMD EPYC), summing to 3.0 min.", "r²SCAN single point, 2 runs (16 atoms, 144 k-points, spin-polarised, light settings): 25 to 33 s each on 16 vCPUs (AMD EPYC).", "r²SCAN relaxation (8 atoms, 243 k-points, 5 steps): 25 s on 4 vCPUs (AMD EPYC).", "r²SCAN relaxation (8 atoms, 576 k-points, 5 steps): 15 s on 16 vCPUs (AMD EPYC).", "r²SCAN single point with band energies (8 atoms, 400 k-points, bands at 206 k-points): 10 s on 16 vCPUs (AMD EPYC).", "Together these used 36 vCPU-minutes."]}}